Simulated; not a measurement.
{"formula": "CaLaCrMoO6", "space_group": "Pc", "property": "electric field gradients and quadrupole couplings", "method": {"name": "r²SCAN+U (U = 1 eV on Cr and 2.7 eV on Mo)", "program": "dft", "known_error": "In our tests on 74 crystals, none a known magnet or with a U, 83 quadrupole couplings lay typically 10% from the measured ones, but small ones can be far off, and in four salts with nearly degenerate d orbitals Fe's Mössbauer splittings were mostly 1.6 to 3 times too large."}, "notes": ["The gradients are for atoms at rest. Vzz is the tensor's principal value of largest size. A coupling is the size of eQVzz/h, for the isotope's tabulated quadrupole moment Q (Stone, IAEA, INDC(NDS)-0833, 2021). A site's number counts its element's sites in the structure's order.", "The gradients are those of the magnetic state, whose order, uneven filling of the orbitals or slight distortion can give a site a gradient or an asymmetry that the structure's symmetry forbids. Where it makes a site's atoms differ, the largest is given. An NQR line leaves out the hyperfine field of that order, which would split it.", "The remaining notes are on the crystal's structure and ground state.", "The gap in r²SCAN+U may be too narrow, but a U on Mo or W can also open a gap in a crystal that is really a metal.", "r²SCAN+U can choose the wrong magnetic order, or give one to a crystal that really has none."], "caution": "Some of these results are doubtful; see the notes after them.", "values": {"sites": {"Ca": {"Vzz_1e21_V_per_m2": -2.0, "asymmetry": 0.42, "isotope": "43Ca", "quadrupole_coupling_size_MHz": 1.97, "highest_NQR_line_MHz": 0.415}, "La": {"Vzz_1e21_V_per_m2": -10.0, "asymmetry": 0.74, "Vzz_axis": "at 39° to its shortest bond (to O)", "isotope": "139La", "quadrupole_coupling_size_MHz": 49.8, "highest_NQR_line_MHz": 10.1}, "Cr": {"Vzz_1e21_V_per_m2": -2.3, "asymmetry": 0.67, "isotope": "53Cr", "quadrupole_coupling_size_MHz": 8.36, "highest_NQR_line_MHz": 4.48}, "Mo": {"Vzz_1e21_V_per_m2": -11.4, "asymmetry": 0.22, "isotope": "95Mo", "quadrupole_coupling_size_MHz": 6.06, "highest_NQR_line_MHz": 1.8}, "O1": {"Vzz_1e21_V_per_m2": 4.52, "asymmetry": 0.66, "isotope": "17O", "quadrupole_coupling_size_MHz": 2.8, "highest_NQR_line_MHz": 0.782}, "O2": {"Vzz_1e21_V_per_m2": 4.41, "asymmetry": 0.71, "isotope": "17O", "quadrupole_coupling_size_MHz": 2.73, "highest_NQR_line_MHz": 0.758}, "O3": {"Vzz_1e21_V_per_m2": 5.24, "asymmetry": 0.13, "isotope": "17O", "quadrupole_coupling_size_MHz": 3.24, "highest_NQR_line_MHz": 0.969}, "O4": {"Vzz_1e21_V_per_m2": 3.94, "asymmetry": 0.91, "isotope": "17O", "quadrupole_coupling_size_MHz": 2.44, "highest_NQR_line_MHz": 0.654}, "O5": {"Vzz_1e21_V_per_m2": 4.3, "asymmetry": 0.43, "isotope": "17O", "quadrupole_coupling_size_MHz": 2.66, "highest_NQR_line_MHz": 0.773}, "O6": {"Vzz_1e21_V_per_m2": 5.04, "asymmetry": 0.43, "isotope": "17O", "quadrupole_coupling_size_MHz": 3.12, "highest_NQR_line_MHz": 0.905}}}, "structure": {"cell": {"a": 5.518, "b": 5.595, "c": 9.573, "beta": 125.93}, "sites": [["Ca", "2a", 0, 0.2031, 0], ["La", "2a", 0.4812, 0.286, 0.5042], ["Cr", "2a", 0.7375, 0.2502, 0.2511], ["Mo", "2a", 0.2393, 0.2497, 0.7524], ["O", "2a", 0.0643, 0.0364, 0.2905], ["O", "2a", 0.402, 0.4585, 0.2086], ["O", "2a", 0.4889, 0.0307, 0.7067], ["O", "2a", 0.5761, 0.2661, 1.0029], ["O", "2a", 0.9111, 0.2274, 0.4996], ["O", "2a", 0.9853, 0.4639, 0.7997]], "relaxed_in": "r²SCAN+U (U = 1 eV on Cr and 2.7 eV on Mo)", "starting_structure": "a calculated one from the Materials Project"}, "ground_state": {"method": "r²SCAN+U", "program": "dft", "energy_above_hull_meV_per_atom": 19, "magnetic_order": "ferrimagnetic"}, "notes_on_the_results": {"notes": ["Where the asymmetry is near 1, Vzz's sign and axis say little.", "The remaining notes are on the crystal's structure and ground state.", "The electrons with a U may settle in several states, and this is the lowest that a search found in this cell."]}, "run_times": {"this_property": ["r²SCAN+U single point with electric field gradients (20 atoms, 160 k-points, spin-polarised): 66 s on 16 vCPUs (AMD EPYC)."]}}